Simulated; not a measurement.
{"formula": "Sc4ZrRu", "space_group": "P4/mmm", "property": "electric field gradients and quadrupole couplings", "method": {"name": "r²SCAN", "program": "dft", "known_error": "In our tests on 74 crystals, 83 quadrupole couplings of various elements lay typically 10% from the measured ones, and within 25% four times in five, though small ones can be far off."}, "notes": ["The gradients are for atoms at rest. Vzz is the tensor's principal value of largest size. A coupling is the size of eQVzz/h, for the isotope's tabulated quadrupole moment Q (Stone, IAEA, INDC(NDS)-0833, 2021). A site's number counts its element's sites in the structure's order."], "caution": "Some of these results are doubtful; see the notes after them.", "values": {"sites": {"Sc1": {"Vzz_1e21_V_per_m2": 0.44, "asymmetry": 0.0, "Vzz_axis": "along c (towards a neighbouring Sc)", "isotope": "45Sc", "quadrupole_coupling_size_MHz": 2.35, "highest_NQR_line_MHz": 0.504}, "Sc2": {"Vzz_1e21_V_per_m2": 0.2, "asymmetry": 0.0, "Vzz_axis": "along c", "isotope": "45Sc", "quadrupole_coupling_size_MHz": 1.04, "highest_NQR_line_MHz": 0.223}, "Zr": {"Vzz_1e21_V_per_m2": 3.27, "asymmetry": 0.0, "isotope": "91Zr", "quadrupole_coupling_size_MHz": 13.9, "highest_NQR_line_MHz": 4.18}, "Ru": {"Vzz_1e21_V_per_m2": 5.08, "asymmetry": 0.0, "isotope": "101Ru", "quadrupole_coupling_size_MHz": 56.5, "highest_NQR_line_MHz": 16.9}}}, "structure": {"cell": {"a": 3.244, "c": 12.6}, "sites": [["Sc", "2g", 0, 0, 0.3799], ["Sc", "2h", 0.5, 0.5, 0.1739], ["Zr", "1a", 0, 0, 0], ["Ru", "1d", 0.5, 0.5, 0.5]], "relaxed_in": "r²SCAN", "starting_structure": "a calculated one from the Alexandria database"}, "ground_state": {"method": "r²SCAN", "program": "dft", "energy_above_hull_meV_per_atom": 41, "magnetic_order": "none"}, "notes_on_the_results": {"notes": ["At Zr and Ru, a coarser mesh of k-points may change the gradient by up to a quarter, or by 0.04 × 10²¹ V/m² where it is small."]}, "run_times": {"this_property": ["r²SCAN single point with electric field gradients (6 atoms, 3,240 k-points): 12 s on 16 vCPUs (AMD EPYC).", "r²SCAN single point with electric field gradients (6 atoms, 1,452 k-points): 17 s on 4 vCPUs (AMD EPYC).", "Together these used 4.3 vCPU-minutes."]}}